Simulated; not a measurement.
{"formula": "BaAl4O7", "space_group": "Pmn2_1", "property": "point defect", "of": {"defect": "C on O's site", "site": ["O", "4b", 0.2232, 0.8641, 0.3259]}, "method": {"name": "r²SCAN supercell at one k-point, searched from several starting structures in PBEsol, relaxed in VASP, given its energies by single points in our DFT code, corrected for its size, and set against HSE06's band edges", "program": "VASP 6.6.1 for the supercells' structures, with our DFT code for their energies, our DFT code for the band edges and the permittivity, and pydefect 0.10.1 for the correction", "known_error": "Twenty-four acceptors' levels were 0.26 eV from measured ones on average, and mostly too deep; formation energies were 0.5 eV off for Schottky and Frenkel pairs, nearly all in halides, and a like calculation of neutral oxygen vacancies was 0.8 eV off. All those tests but the oxygen vacancies' had VASP's energies for the supercells, and not our DFT code's. The cells weren't relaxed again in our DFT code, which would usually change the energies only slightly."}, "notes": ["The remaining notes are on the crystal's structure and ground state.", "The gap in r²SCAN is typically 20 to 30% too narrow, by our tests."], "caution": "Some of these results are doubtful; see the notes after them.", "structure": {"cell": {"a": 12.823, "b": 5.151, "c": 4.902}, "sites": [["Ba", "2a", 0, 0.1774, 0], ["Al", "4b", 0.1188, 0.6794, 0.4802], ["Al", "4b", 0.2495, 0.1781, 0.4708], ["O", "2a", 0, 0.7966, 0.3668], ["O", "4b", 0.1324, 0.735, 0.8288], ["O", "4b", 0.1365, 0.3515, 0.4076], ["O", "4b", 0.2232, 0.8641, 0.3259]], "relaxed_in": "r²SCAN", "starting_structure": "a calculated one from the Alexandria database"}, "values": {"host_band_gap_eV": 6.06, "stable_charges": null, "transition_levels": [{"charges": "+4/+3", "above_valence_band_eV": 2.04, "below_conduction_band_eV": 4.02}, {"charges": "+3/+2", "above_valence_band_eV": null, "below_conduction_band_eV": null}, {"charges": "+2/+1", "above_valence_band_eV": null, "below_conduction_band_eV": null}, {"charges": "+1/0", "above_valence_band_eV": null, "below_conduction_band_eV": null}, {"charges": "0/-1", "above_valence_band_eV": null, "below_conduction_band_eV": null}, {"charges": "-1/-2", "above_valence_band_eV": 4.4, "below_conduction_band_eV": 1.66}], "formation_energy_with_fermi_level_at_valence_band_top_eV": {"+4": null, "+3": -4.14, "+2": null, "+1": null, "0": null, "-1": 7.07, "-2": 11.47}, "formation_energy_with_fermi_level_in_mid_gap_eV": null, "growth_for_these_energies": {"favours_the_defect": "most", "chemical_potentials_from_elements_at_0_K_eV": {"C": 0.0, "O": -5.28}, "in_equilibrium_with": ["the phases into which the crystal would decompose, in its place", "elemental C", "solid Ba₂Al₆O₁₁ (structure by analogy)", "solid Ba₇Al₆₄O₁₀₃ from the Materials Project", "solid Al₄C₃ from the Materials Project"]}, "unpaired_electrons": {"+4": 0, "+3": 1, "+2": 0, "+1": null, "0": 0, "-1": 1, "-2": 0}}, "ground_state": {"method": "r²SCAN", "program": "our DFT code", "energy_above_hull_meV_per_atom": 38, "magnetic_order": "none"}, "notes_on_the_results": {"notes": ["Charges from +4 to −2 were calculated, in a supercell of 96 atoms whose images lie 10.3 Å apart. There, at one mean-value k-point, away from Γ, VASP relaxed 23 defect structures with PBEsol, and then, with r²SCAN, the best at each charge that the defect held. A relaxation stops, often at its first step in the second functional, once it is predicted to gain under 4 meV more in the first or 8 meV in the second, and that gain is counted. One that runs out of steps may have up to 50 meV left. The size correction (after Kumagai and Oba) uses a static permittivity of 9.0 to 12.8 by axis. Of three sites it is on the one that is lowest at a charge of −2, by 1.20 and 1.34 eV in PBEsol. Its other charges were started only there, and on another site its levels may differ. Of the four sites that O has, only three were calculated.", "Aligned by the mean electrostatic potential, HSE06's valence-band top lies 0.82 eV below r²SCAN's, and its conduction-band bottom 0.17 eV above r²SCAN's, whose gap is 5.07 eV with the supercell's settings. Unless it is said below, a deep level stays put while those edges move, so its depth changes by that edge's shift.", "The formation energies and levels are from single points in our DFT code with r²SCAN, at the same k-point, on the structures that VASP relaxed: the perfect cell's and the defect's at charges of +4, +3, +2, +1, 0, −1 and −2. The elements' energies are our DFT code's too, as the chemical potentials are. The structures, the spins, the orbitals that decide which states count and the relaxation that follows a capture are VASP's. So are r²SCAN's own gap and band edges above.", "At a charge of −2, it has 3 Al at 1.90 Å, where O had 3 Al at 1.80 Å, and lies 0.6 Å off the site. At a charge of −1, with one unpaired electron and 75% of the atoms' spin on one C, it has 3 Al at 1.91 Å, where O had 3 Al at 1.80 Å, and lies 0.3 Å off the site. At a charge of +1, with one unpaired electron and 68% of the atoms' spin on one C, it has 1 O at 1.46 Å and 1 Al at 1.92 Å, where O had 3 Al at 1.80 Å (of which 2 Al are now 2.00 to 2.05 Å away), and lies 0.4 Å off the site, and one O atom has moved 1.0 Å towards the defect's site. At a charge of +3, with one unpaired electron and 73% of the atoms' spin on one O and one C, it has 1 O at 1.20 Å, where O had 3 Al at 1.80 Å (of which 3 Al are now 2.03 to 2.85 Å away), and lies 0.5 Å off the site, and one O atom has moved 1.6 Å towards the defect's site. At a charge of +4, it has 2 O at 1.28 to 1.35 Å, where O had 3 Al at 1.80 Å (of which 3 Al are now 2.08 to 3.27 Å away), and lies 1.4 Å off the site, and 2 Al atoms have moved 1.3 to 1.4 Å away from the defect's site.", "These energies put the crystal 38 meV per atom above its competing phases of other formulas, so it is taken as level with them, which narrows the chemical potentials' range or fixes them.", "The closed shell at a charge of +2 came out unstable beside a stable open one, from whose structure it wasn't started. So a lower form or spin of it may have been missed, and its energy and levels aren't settled. The closed shell at a charge of 0 came out unstable beside a stable open one, from whose structure it wasn't started. So a lower form or spin of it may have been missed, and its energy and levels aren't settled. That charge may be the lowest in mid-gap, so the energy there isn't settled.", "O₂ is taken as no richer than at 1000 K and 1 bar, and all else is at 0 K. With the Fermi level near enough to the valence-band top, or less than 0.32 eV below the conduction-band bottom, its energy is below zero, so it would form until it had pushed the Fermi level back.", "The size correction reaches 2.2 eV, so the energy at a charge of +4 is less sure. Its structure at a charge of 0 isn't described here, and may differ by bonds that are broken or made. No charge more positive than +4 was calculated, though it may reach one, so a level may be missing, and the formation energy too high. Only the nearest neighbours are listed, so longer bonds may be left out. HSE06 often makes so wide a gap too narrow, by a few tenths of an eV or, in the widest, by over 2 eV, so levels may lie further from one edge or both than is given, and one just inside the true gap may be missed. The edges' error also passes into the formation energies of charged states, and of those with a shallow or localised carrier.", "At one or more charges, the potentials at the distant atoms, on which the correction for the supercell's size is aligned, disagree among themselves. So that correction is unusually uncertain there, and the values that it's likeliest to spoil aren't given.", "With two or more holes, this defect may have a lower structure than the search found, since the atoms around it can then bond or move in more ways than were tried. So the values that this is likeliest to change aren't given, and the others are for the structures that were found.", "The remaining notes are on the crystal's structure and ground state.", "Another structure of this formula, one built by analogy with a form of SrAl₄O₇, in space group C2/c, lies 21 meV per atom below the crystal."]}, "run_times": {"this_property": ["Our DFT code, r²SCAN single point (24 atoms, 32 k-points): 23 s on 4 vCPUs (AMD EPYC).", "Our DFT code, HSE06 single point (24 atoms, 18 k-points): 61 s on 16 vCPUs (AMD EPYC).", "Our DFT code, r²SCAN single point with band energies (24 atoms, 64 k-points, bands at 4 k-points): 34 s on 4 vCPUs (AMD EPYC).", "Our DFT code, r²SCAN DFPT Γ-point phonons, permittivity and Born charges with their ground state (24 atoms, 32 k-points, further k-points of its own for the field's response): 64 s on 16 vCPUs (AMD EPYC).", "pydefect, finite-size charge corrections, 30 runs: 2 to 4 s each on 4 vCPUs, summing to 74 s.", "Our DFT code, r²SCAN single point, 8 runs (96 atoms, 1 k-point): from 27 s (charged cell) to 58 s (spin-polarised, charged cell) on 4 vCPUs (Intel Xeon), summing to 5.3 min.", "Its runs, timed or not, include those on the perfect crystal, and any on an element, but not those behind its hull of competing phases."]}}